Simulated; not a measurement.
{"formula": "BaCdP4O12", "space_group": "P2_1/c", "property": "effective masses", "method": {"name": "r²SCAN without spin–orbit coupling or phonons, as the bare bands' conductivity masses, averaged over each edge's carriers at 300 K", "program": "The DFT code and BoltzTraP2 26.3.1", "known_error": "We have no test on bands as narrow as its holes', whose masses depend strongly on the functional, and whose real carriers often hop as small polarons, while in our tests the electrons' masses of 12 semiconductors were 8% off HSE06's."}, "notes": ["A carrier's mass is the harmonic mean over directions.", "The distance to the next band is the least at one k-point, among the states within 0.1 eV of the edge.", "A density-of-states mass gives the effective density of states at 300 K, and can lie under the conductivity mass where a band isn't parabolic.", "Values are capped at 50 mₑ. A heavier mass is only rough, and the interpolation's noise can make it far too light.", "The remaining notes are on the crystal's structure and ground state.", "The gap in r²SCAN is typically 20 to 30% too narrow, by our tests."], "structure": {"cell": {"a": 7.247, "b": 9.256, "c": 16.575, "beta": 115.21}, "sites": [["Ba", "4e", 0.1485, 0.1084, 0.1331], ["Cd", "4e", 0.3463, 0.7311, 0.8424], ["P", "4e", 0.0831, 0.1009, 0.3232], ["P", "4e", 0.2786, 0.7494, 0.0404], ["P", "4e", 0.3096, 0.5193, 0.1736], ["P", "4e", 0.3123, 0.1639, 0.9415], ["O", "4e", 0.0212, 0.7065, 0.2505], ["O", "4e", 0.0751, 0.5077, 0.1556], ["O", "4e", 0.1414, 0.6547, 0.5623], ["O", "4e", 0.1856, 0.0451, 0.8864], ["O", "4e", 0.1991, 0.1814, 0.4161], ["O", "4e", 0.2148, 0.7219, 0.9434], ["O", "4e", 0.2277, 0.0019, 0.3074], ["O", "4e", 0.2997, 0.5937, 0.0851], ["O", "4e", 0.3753, 0.1326, 0.6713], ["O", "4e", 0.3922, 0.1551, 0.0409], ["O", "4e", 0.4258, 0.6096, 0.2539], ["O", "4e", 0.4954, 0.1886, 0.9122]], "relaxed_in": "r²SCAN", "starting_structure": "a calculated one from the Materials Project"}, "values": {"electron_mass_mₑ": 0.57, "electron_masses_by_direction_mₑ": {"at 6° from the normal to the ab plane": 0.55, "along b": 0.56, "at 6° from a": 0.61}, "electron_density_of_states_mass_mₑ": 0.56, "effective_density_of_conduction_states_at_300_K_per_cm3": 1.1e+19, "conduction_bottom_at": "Γ", "distance_to_the_next_conduction_band_eV": 0.48, "hole_mass_mₑ": "over 50", "hole_masses_by_direction_mₑ": {"at 3° from c": 48, "along b": "over 50", "at 3° from the normal to the bc plane": "over 50"}, "hole_density_of_states_mass_mₑ": 20, "effective_density_of_valence_states_at_300_K_per_cm3": 2.2e+21, "valence_top_at": "Γ", "distance_to_the_next_valence_band_eV": 0.0}, "ground_state": {"method": "r²SCAN", "program": "dft", "energy_above_hull_meV_per_atom": 0, "magnetic_order": "none"}, "notes_on_the_results": {"notes": ["Holes, whose edge lies at Γ: 47.6 mₑ at 3° from c, 77 along b and 100 at 3° from the normal to the bc plane, with a harmonic mean of 69. Their density-of-states mass, with all bands and valleys, is 19.9 mₑ. At the edge's own wavevector, the next band lies 0.02 eV lower. Among the states within 0.1 eV of the edge, that vertical distance falls to zero."]}, "run_times": {"this_property": ["r²SCAN single point with band energies, 6 runs (72 atoms, 12 k-points): from 32 s (bands at 20 k-points) to 4.2 min (bands at 320 k-points) on 16 vCPUs, summing to 11 min.", "BoltzTraP2, band interpolation and Boltzmann transport (72 atoms, 21 bands, 333 irreducible k-points): 8 s on 4 vCPUs (AMD EPYC).", "Together these used 3.0 vCPU-hours."]}}